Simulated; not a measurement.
{"formula": "Sm2UO6", "space_group": "Immm", "property": "refractive index and optical absorption", "method": {"name": "r²SCAN by independent particles, moved to HSE06's gap, without excitons, local fields, phonons or spin–orbit coupling", "program": "our DFT code", "known_error": "We have no test with 4f electrons held in the core, and in our tests on 54 other crystals with direct gaps over 1.2 eV, it missed the refractive index measured below the gap by 3% on average."}, "notes": ["The onsets share the error of HSE06's gap. In our three tests on gaps that end in an empty f level, HSE06 without spin–orbit coupling lay 0 to 1.1 eV above the measured optical gap.", "Coordinates of k are in the reciprocal axes of the conventional cell.", "The remaining notes are on the crystal's structure and ground state.", "Sm is calculated as trivalent, with its 4f electrons held in the core, so their moment and levels are left out. Its PAW file is pslibrary's, regenerated with an added f projector that was set by agreement with VASP.", "Sm's empty 4f level may really lie below the conduction band, and narrow the gap.", "Where empty 5f levels set the gap, that in r²SCAN can be far narrower than a hybrid functional's, and we haven't tested it against measurement.", "With spin–orbit coupling a gap in r²SCAN is usually too narrow, so it needn't be nearer the real one than the gap without.", "The ground state's values with spin–orbit coupling are our DFT code's without it, plus the changes that VASP finds in r²SCAN, since our DFT code can't add it with our PAW files that hold 4f electrons in the core."], "caution": "Some of these results are doubtful; see the notes after them.", "values": {"refractive_index_at_long_wavelengths": 2.27, "electronic_permittivity": 5.17, "refractive_index_at_589_nm": 2.37, "refractive_index_at_589_nm_by_polarisation": {"along a": 2.38, "along b": 2.35, "along c": 2.39}, "birefringence_at_long_wavelengths": 0.043, "birefringence_at_589_nm": 0.046, "abbe_number": 17, "onset_of_direct_absorption_at_1_per_μm_eV": 3.72, "onset_above_band_gap_eV": 0.6, "onset_of_direct_absorption_at_10_per_μm_eV": 3.96, "direct_absorption_at_589_nm_per_μm": 0, "efficiency_of_an_ideal_solar_cell_0.5_μm_thick_by_direct_absorption_percent": 0.9}, "structure": {"cell": {"a": 3.874, "b": 5.43, "c": 11.244}, "sites": [["Sm", "4i", 0, 0, 0.3345], ["U", "2a", 0, 0, 0], ["O", "4h", 0, 0.2728, 0.5], ["O", "8l", 0, 0.2376, 0.1532]], "relaxed_in": "r²SCAN", "starting_structure": "a calculated one from the Alexandria database"}, "ground_state": {"method": "r²SCAN", "program": "our DFT code", "energy_above_hull_meV_per_atom": 0, "magnetic_order_without_4f_moments": "none"}, "notes_on_the_results": {"notes": ["Every transition is moved up by 1.21 eV, which makes the least direct gap 3.20 eV, as in HSE06. The band gap in HSE06 is 3.11 eV, and without phonons nothing is absorbed between the two.", "The transition across r²SCAN's least direct gap, at a point near k = (0.43, 0, 0.03), is forbidden or nearly so: its Kane energy 2|p|²/m is under 0.01 eV. No transition at that point up to 3.0 eV higher has a mean Kane energy of 1 eV.", "Direct absorption that is under 1 per μm, but can still matter in a thick piece, begins at the least direct gap of 3.20 eV.", "Some polarisation reaches 1 per μm at 3.57 eV, and at 3.87 eV all of them do, a spread of 0.31 eV. By axis, it is first reached at 3.71 eV along a, 3.87 eV along b and 3.57 eV along c.", "Up to 10 eV, the mean ε₂, smoothed by 0.1 eV, has peaks of 7.8 at 4.4 eV, 3.1 at 6.8 eV and 4.0 at 8.5 eV.", "Sunlight (AM1.5G) offers 1.3 mA/cm² above the band gap of 3.11 eV, of which a film 500 nm thick on a mirror, with no reflection at its front, absorbs 0.4 by direct transitions. With only the radiative loss of a perfect absorber with that gap, a film's efficiency would be 0.9%.", "With an empty 5f shell, the real absorption can begin far under HSE06's gap. UO₃'s begins about 1 eV under it (Wei et al., Chem. Sci. 16, 6744, 2025), and uranyl salts absorb from 2.5 eV (Skrodzki et al., Sci. Rep. 8, 11629, 2018), though our HSE06 gives UO₂F₂ a gap of 5.0 eV. If p, d or f levels of uranium form a band edge, spin–orbit coupling mixes them, which can brighten a weak or forbidden transition, though not one that parity forbids, and can shrink the spread between polarisations. The 4f electrons of Sm are held in the core, so every transition from or to them is missing, and the real crystal can absorb light below these onsets. r²SCAN misplaces the f levels of uranium, so the transitions from or to them are unreliable.", "Spin–orbit coupling, which is left out, narrows the least direct gap by an estimated 0.12 eV, and may move the onsets by as much.", "The remaining notes are on the crystal's structure and ground state.", "The ground state's band edges weren't searched for again with spin–orbit coupling, so its gap with that may be too wide."]}, "run_times": {"this_property": ["Our DFT code, HSE06 single point with band energies (9 atoms, 72 k-points, bands at 7 k-points): 65 s on 16 vCPUs (Intel Xeon).", "Our DFT code, r²SCAN single point with independent-particle optics (9 atoms, 135 k-points, 85 bands, k·p interpolation between the k-points): 37 s on 4 vCPUs (Intel Xeon).", "Our DFT code, r²SCAN single point with independent-particle optics (9 atoms, 135 k-points, 1 k-point for the optics, 36 empty bands): 13 s on 4 vCPUs (Intel Xeon).", "Together these used 21 vCPU-minutes."]}}